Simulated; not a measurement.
{"formula": "PdGeO4", "space_group": "C2/m", "property": "point defect", "of": {"defect": "Sm on Pd's site"}, "method": {"name": "DD-RSH-CAM supercell at one k-point, with the atoms held where r²SCAN+rVV10 left them after a search in PBEsol, and corrected for its size, with the 4f electrons of Sm held in the core, as many as Sm³⁺ has", "program": "VASP 6.6.1, with our DFT code for the band gap and the permittivities, and pydefect 0.10.1 for the correction", "known_error": "This sort of defect wasn't checked systematically, but donors' levels deeper than 0.1 eV were 0.4 eV from measured ones on average, and anion vacancies' 0.2 eV; any level at which the 4f shell of Sm gains or loses an electron is missing, and so is any charge that needs one."}, "notes": ["Charges from +3 to −1 were calculated, in a supercell of 72 atoms whose images lie 9.9 Å apart. There, at one mean-value k-point, away from Γ, VASP relaxed 18 defect structures with PBEsol, and then, with r²SCAN+rVV10, the best at each charge that the defect held. A relaxation stops, often at its first step in the second functional, once it is predicted to gain under 4 meV more in the first or 8 meV in the second, and that gain is counted. One that runs out of steps may have up to 50 meV left. The size correction (after Kumagai and Oba) uses a static permittivity of 3.7 to 14.9 by axis.", "The 4f electrons of Sm are held in the core, so any band edge, level or trapping that they would bring is left out.", "Each charge's spin was chosen at a k-point that splits degenerate levels, and in PBEsol unless another came close there, so a higher one may be the true one. Only the nearest neighbours are listed, so longer bonds may be left out.", "The remaining notes are on the crystal's structure and ground state.", "In our tests on compounds of Rh, Ir, Pd, Pt or Au with oxygen or a halogen, the gap in r²SCAN+rVV10 was typically 30 to 50% narrower than HSE06's, which may itself be too wide."], "caution": "Some of these results are doubtful; see the notes after them.", "values": {"host_band_gap_eV": 4.08, "stable_charges": null, "transition_levels": [{"charges": "0/-1", "above_valence_band_eV": 1.73, "below_conduction_band_eV": 2.35}]}, "structure": {"cell": {"a": 8.943, "b": 2.937, "c": 5.132, "beta": 101}, "sites": [["Pd", "2a", 0, 0, 0], ["Ge", "2d", 0, 0.5, 0.5], ["O", "4i", 0.1097, 0, 0.3792], ["O", "4i", 0.3891, 0, 0.1441]], "relaxed_in": "r²SCAN+rVV10", "starting_structure": "a calculated one from the Alexandria database"}, "ground_state": {"method": "r²SCAN+rVV10", "program": "our DFT code", "energy_above_hull_meV_per_atom": 95, "magnetic_order": "none"}, "notes_on_the_results": {"notes": ["VASP then ran DD-RSH-CAM on five of the defect's structures and on the perfect cell, with the atoms held. Those are the states that were stable in r²SCAN or might become so, and the hybrid hasn't tested any other charge. The valence-band top is the perfect cell's highest level, moved by r²SCAN's step from its k-point to the true top, and the gap of 4.1 eV is DD-RSH-CAM's by our DFT code. DD-RSH-CAM's share of exact exchange falls from 100% at short range to 17% at long range, which is the inverse of the crystal's electronic permittivity, and is half way between at 0.3 Å. Where a band edge is made of d levels whose shell isn't full, DD-RSH-CAM's gap can be far too wide: by 1 to 3 eV in the monoxides from MnO to NiO (Liu et al., 2020, J. Phys.: Condens. Matter 32, 015502). In our tests it is 0.7 eV too wide in TiO₂, whose shell is empty, and in LiCoO₂, whose cobalt has no moment, it is 6.5 eV where HSE06 gives 4.2.", "A charge of +2 isn't counted, since in r²SCAN the last carrier at +2 lies on the host, and is repelled by the defect.", "As the Fermi level rises through the gap, the defect's charge seems to go from +2 to 0, then −1. (+2/0) isn't settled, and came out 1.17 eV above the valence-band top and 2.91 eV below the conduction-band bottom. It takes more than one electron at once (negative U), and there the charge +1 lies 0.20 eV higher. (0/−1) lies 1.73 eV above the valence-band top and 2.35 eV below the conduction-band bottom.", "Counting from the valence-band top, the study from r²SCAN+rVV10's energies, in HSE06's gap of 3.1 eV, has (+2/+1) at 0.62 eV; (+1/0) at 0.96 eV; (0/−1) at 1.53 eV. That puts (+2/+1) 2.49 eV, (+1/0) 2.15 eV and (0/−1) 1.58 eV below HSE06's conduction-band bottom. Not all of that study's levels are settled.", "At a charge of −1, it has 7 O at 2.17 to 2.49 Å, where Pd had 6 O at 2.00 Å, and lies 0.9 Å off the site. At a charge of 0, with one unpaired electron and 67% of the atoms' spin on one O, it has 7 O at 2.16 to 2.58 Å, where Pd had 6 O at 2.00 Å, and lies 1.0 Å off the site. At a charge of +2, with three unpaired electrons and 76% of the atoms' spin on four O, it has 7 O at 2.17 to 2.60 Å, where Pd had 6 O at 2.00 Å, and lies 1.2 Å off the site.", "At a charge of +1, DD-RSH-CAM leaves a force of 2.7 eV/Å, net of any in the perfect cell, on an atom of a localised state that misses being stable by 0.20 eV, so that state might gain up to some tenths of an eV by relaxing."]}, "run_times": {"this_property": ["Our DFT code, r²SCAN DFPT permittivity and Born charges with their ground state (6 atoms, 240 k-points, further k-points of its own for the field's response): 8 s on 16 vCPUs (AMD EPYC).", "Our DFT code, RPA@r²SCAN dielectric matrix at one q-point with its ground state (6 atoms, 9 k-points, 594 empty bands, 150 eV screening cutoff): 10 s on 4 vCPUs (Intel Xeon).", "Our DFT code, DD-RSH-CAM single point (6 atoms, 128 k-points): 29 s on 16 vCPUs (Intel Xeon).", "Our DFT code, DD-RSH-CAM's screened stand-in single point with band energies (6 atoms, 128 k-points, bands at 4 k-points): 29 s on 16 vCPUs (AMD EPYC).", "Our DFT code, r²SCAN single point, 2 runs (6 atoms): 5 s (128 k-points) and 9 s (648 k-points) on 4 vCPUs (AMD EPYC).", "Our DFT code, r²SCAN single point with band energies, 3 runs (6 atoms, 128 k-points): from 6 s (bands at 45 k-points) to 8 s (bands at 235 k-points) on 4 vCPUs (AMD EPYC), summing to 20 s.", "Our DFT code, HSE06 single point with band energies (6 atoms, 128 k-points, bands at 4 k-points): 43 s on 16 vCPUs (AMD EPYC).", "Our DFT code, r²SCAN single point with band energies (6 atoms, 288 k-points, bands at 4 k-points): 7 s on 4 vCPUs (AMD EPYC).", "Our DFT code, r²SCAN DFPT Γ-point phonons, permittivity and Born charges with their ground state (6 atoms, 240 k-points, further k-points of its own for the field's response): 17 s on 16 vCPUs (AMD EPYC).", "pydefect, finite-size charge corrections, 31 runs: 2 to 4 s each on 4 vCPUs, summing to 73 s.", "Its runs, timed or not, include those on the perfect crystal, and the semilocal search for the defect's structures."]}}